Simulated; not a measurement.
{"series": "β-Hydride elimination from NEtMe in MCl2(NEtMe), in the gas", "what_changes": "the central atom, M", "about": "These values are gathered from the members' own records, and the series may have further members that aren't given here. A pair of members is compared in the methods that have both. The methods disagree on it if two put it in opposite orders, each by more than any stated margin, and it's otherwise too close to tell if one is within that margin. Signs are counted likewise. A percentage is null where the mean size is within the margin. Agreement between methods doesn't show that they're right.", "quantities": [{"quantity": "the reaction's enthalpy at 298 K, in kJ/mol", "methods_and_checks": ["Single points, in Gaussian bases, on PBE0-D3(BJ) structures, with shared vibrational and spin–orbit terms. CCSD(T) is in a triple-zeta basis, with MP2's correction to quadruple zeta. A member may never have been made. The check that follows covers only the members that are marked as within it. On 16 measured enthalpies of reductive elimination (of H2, CH4, SiH4 or a halogen, mostly from groups 13 and 14), ωB97M-V is off by a mean of 11 kJ/mol (3.7%), and passes the marks that were set beforehand."], "members": [{"member": "BCl2(NEtMe)", "ωB97M-V": 211.4, "PBE0-D3(BJ)": 219.2, "r²SCAN-D4": 209.6, "ωB97M(2)": 212.9, "CCSD(T)": 209.2}, {"member": "AlCl2(NEtMe)", "ωB97M-V": 162.9, "PBE0-D3(BJ)": 169.9, "r²SCAN-D4": 165.1, "ωB97M(2)": 164.0, "CCSD(T)": 163.7}, {"member": "GaCl2(NEtMe)", "ωB97M-V": 108.4, "PBE0-D3(BJ)": 117.3, "r²SCAN-D4": 110.4, "ωB97M(2)": 115.2, "CCSD(T)": 116.0}, {"member": "InCl2(NEtMe)", "ωB97M-V": 74.4, "PBE0-D3(BJ)": 82.2, "r²SCAN-D4": 76.8, "ωB97M(2)": 81.1, "CCSD(T)": 79.9}], "agreement": {"margin": 4.0, "all methods": {"on_each_member's_sign": {"agree": 4, "disagree": 0}, "on_each_pair's_order": {"agree": 6, "disagree": 0}}, "PBE0-D3(BJ) against ωB97M-V": {"on_each_member's_sign": {"agree": 4, "disagree": 0}, "on_each_pair's_order": {"agree": 6, "disagree": 0}, "mean_difference": 7.87, "mean_absolute_difference_as_percent_of_the_mean_size": 5.7, "mean_absolute_difference_in_changes_between_members_as_percent_of_their_mean_size": 1.2}, "r²SCAN-D4 against ωB97M-V": {"on_each_member's_sign": {"agree": 4, "disagree": 0}, "on_each_pair's_order": {"agree": 6, "disagree": 0}, "mean_difference": 1.2, "mean_absolute_difference_as_percent_of_the_mean_size": 1.5, "mean_absolute_difference_in_changes_between_members_as_percent_of_their_mean_size": 2.7}, "ωB97M(2) against ωB97M-V": {"on_each_member's_sign": {"agree": 4, "disagree": 0}, "on_each_pair's_order": {"agree": 6, "disagree": 0}, "mean_difference": 4.02, "mean_absolute_difference_as_percent_of_the_mean_size": 2.9, "mean_absolute_difference_in_changes_between_members_as_percent_of_their_mean_size": 4.8}, "CCSD(T) against ωB97M-V": {"on_each_member's_sign": {"agree": 4, "disagree": 0}, "on_each_pair's_order": {"agree": 6, "disagree": 0}, "mean_difference": 2.92, "mean_absolute_difference_as_percent_of_the_mean_size": 2.9, "mean_absolute_difference_in_changes_between_members_as_percent_of_their_mean_size": 7.3}}}, {"quantity": "the saddle point's enthalpy over the separate reactants at 298 K, in kJ/mol", "methods_and_checks": ["Single points, in Gaussian bases, on PBE0-D3(BJ) structures, with shared vibrational and spin–orbit terms. CCSD(T) is in a triple-zeta basis, with MP2's correction to quadruple zeta. A member may never have been made. The check that follows covers only the members that are marked as within it. A check on 9 measured activation energies (of β-hydride elimination from alkyls of B, Al and Ga, and of the decay of SiH4, Si2H6 and GeH4) missed its marks, as only 5 gave a saddle in PBE0. With ωB97M-V added for such saddles, 9 of the same cases give one, and ωB97M-V is off by a mean of 10 kJ/mol (6.3%), and most on Si2H6, whose saddle lies under its products. Its changes between like molecules are 83% off, and too few are clear for a verdict."], "members": [{"member": "BCl2(NEtMe)", "ωB97M-V": 241.9, "PBE0-D3(BJ)": 235.9, "r²SCAN-D4": 230.9, "ωB97M(2)": 248.1, "CCSD(T)": 249.8}, {"member": "AlCl2(NEtMe)", "note": "In enthalpy the saddle lies below the separate products, so parting those takes more than this barrier.", "ωB97M-V": 142.8, "PBE0-D3(BJ)": 134.9, "r²SCAN-D4": 124.4, "ωB97M(2)": 147.3, "CCSD(T)": 147.4}, {"member": "GaCl2(NEtMe)", "ωB97M-V": 162.1, "PBE0-D3(BJ)": 158.8, "r²SCAN-D4": 148.2, "ωB97M(2)": 165.3, "CCSD(T)": 164.7}, {"member": "InCl2(NEtMe)", "ωB97M-V": 146.2, "PBE0-D3(BJ)": 144.2, "r²SCAN-D4": 133.8, "ωB97M(2)": 148.3, "CCSD(T)": 148.3}], "agreement": {"margin": 4.0, "all methods": {"on_each_member's_sign": {"agree": 4, "disagree": 0}, "on_each_pair's_order": {"agree": 5, "disagree": 0, "too_close_to_tell": 1}}, "PBE0-D3(BJ) against ωB97M-V": {"on_each_member's_sign": {"agree": 4, "disagree": 0}, "on_each_pair's_order": {"agree": 5, "disagree": 0, "too_close_to_tell": 1}, "mean_difference": -4.8, "mean_absolute_difference_as_percent_of_the_mean_size": 2.8, "mean_absolute_difference_in_changes_between_members_as_percent_of_their_mean_size": 6.5}, "r²SCAN-D4 against ωB97M-V": {"on_each_member's_sign": {"agree": 4, "disagree": 0}, "on_each_pair's_order": {"agree": 5, "disagree": 0, "too_close_to_tell": 1}, "mean_difference": -13.9, "mean_absolute_difference_as_percent_of_the_mean_size": 8.0, "mean_absolute_difference_in_changes_between_members_as_percent_of_their_mean_size": 7.6}, "ωB97M(2) against ωB97M-V": {"on_each_member's_sign": {"agree": 4, "disagree": 0}, "on_each_pair's_order": {"agree": 5, "disagree": 0, "too_close_to_tell": 1}, "mean_difference": 4.0, "mean_absolute_difference_as_percent_of_the_mean_size": 2.3, "mean_absolute_difference_in_changes_between_members_as_percent_of_their_mean_size": 4.3}, "CCSD(T) against ωB97M-V": {"on_each_member's_sign": {"agree": 4, "disagree": 0}, "on_each_pair's_order": {"agree": 5, "disagree": 0, "too_close_to_tell": 1}, "mean_difference": 4.3, "mean_absolute_difference_as_percent_of_the_mean_size": 2.5, "mean_absolute_difference_in_changes_between_members_as_percent_of_their_mean_size": 6.2}}}]}